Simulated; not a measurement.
{"formula": "ScAg7", "space_group": "Fm-3m", "property": "electric field gradients and quadrupole couplings", "method": {"name": "r²SCAN", "program": "dft", "known_error": "In our tests on 74 crystals, 83 quadrupole couplings of various elements lay typically 10% from the measured ones, and within 25% four times in five, though small ones can be far off."}, "notes": ["The gradients are for atoms at rest. Vzz is the tensor's principal value of largest size. A site's number counts its element's sites in the structure's order."], "structure": {"cell": {"a": 8.289}, "sites": [["Sc", "4a", 0, 0, 0], ["Ag", "4b", 0.5, 0.5, 0.5], ["Ag", "24d", 0, 0.25, 0.25]], "relaxed_in": "r²SCAN", "starting_structure": "a calculated one from the Alexandria database"}, "values": {"sites": {"Sc": {"Vzz_1e21_V_per_m2": 0.0}, "Ag1": {"Vzz_1e21_V_per_m2": 0.0}, "Ag2": {"Vzz_1e21_V_per_m2": 7.51, "asymmetry": 0.52, "Vzz_axis": "along ⟨110⟩ (towards a neighbouring Sc)"}}}, "ground_state": {"method": "r²SCAN", "program": "dft", "energy_above_hull_meV_per_atom": 107, "magnetic_order": "none"}, "notes_on_the_results": {"notes": ["By Löwdin's projections, Ag2's d orbitals hold 9.84 electrons, and dxy + dx²−y² − (dxz + dyz)/2 − dz² is +0.05, with z along the axis of Vzz. These counts move charge from anions to cations, so they compare only between sites with like neighbours, and to about 0.03 electron. A positive imbalance makes Vzz more positive, but uneven p orbitals, which aren't counted, often outweigh it."]}, "run_times": {"this_property": ["r²SCAN single point with electric field gradients, 2 runs (8 atoms): 16 s (11×11×11 k-mesh) and 53 s (14×14×14 k-mesh) on 4 vCPUs (Intel Xeon).", "r²SCAN single point (8 atoms, 9×9×9 k-mesh): 7 s on 4 vCPUs (AMD EPYC).", "Together these used 5.1 vCPU-minutes."]}}